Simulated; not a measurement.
{"series": "Reduction of Sn(IV) with 3 × L, at a net charge of −2, to Sn(II), with a proton for each electron", "what_changes": "the ligand L", "about": "These values are gathered from the members' own records, and the series may have further members that aren't given here. A pair of members is compared in the methods that have both. The methods disagree on it if two put it in opposite orders, each by more than any stated margin, and it's otherwise too close to tell if one is within that margin. Signs are counted likewise. A percentage is null where the mean size is within the margin. Agreement between methods doesn't show that they're right.", "quantities": [{"quantity": "standard potential against the hydrogen electrode, in V, with 12 outer waters", "methods_and_checks": ["Single points in def2-TZVPD and SMD water, with any CCSD(T) in a local approximation (DLPNO) and near its basis limit, on B3LYP-D4's structures and vibrations of the lowest forms that a learned potential proposed, at 25 °C. Any CCSD(T) has ωB97M-V's outer waters. All methods share their arrangements, which scatter by about 6 kJ/mol a solute, so small differences between members may be chance. Against 76 potentials that were measured, or follow from measured constants, ωB97M-V's values with 12 outer waters were 0.20 V off on average (34% of their mean size), with a mean error of +0.12. The other methods' average misses were: PBE0-D3(BJ) 0.19, r²SCAN-D4 0.31, CCSD(T) 0.08 (on 12). Between like-charged cases that differ only in the ion or the ligand, the 104 changes were off by 35% of their measured mean size, and 96% of the 83 of 0.2 V or more had the right sign. Within one oxidation state, the 46 changes were off by 14% of their measured mean size, and 100% of the 35 of 0.2 V or more had the right sign. The check of ωB97M-V, whose marks were 0.3 V, 50% and 85%, was passed."], "members": [{"member": "chloride", "note": "[SnCl₃(OH)₃]²⁻ + 2 H⁺ + 2 e⁻ ⇌ [SnCl₃(OH)]²⁻ + 2 H₂O. Its record lists a doubt.", "ωB97M-V": 0.18, "PBE0-D3(BJ)": 0.3, "r²SCAN-D4": 0.11, "CCSD(T)": 0.15}, {"member": "fluoride", "note": "[SnF₃(OH)₃]²⁻ + 2 H⁺ + 2 e⁻ ⇌ [SnF₃(OH)]²⁻ + 2 H₂O.", "ωB97M-V": 0.01, "PBE0-D3(BJ)": 0.14, "r²SCAN-D4": -0.02, "CCSD(T)": -0.07}], "agreement": {"margin": 0.05, "all methods": {"on_each_member's_sign": {"agree": 1, "disagree": 1}, "on_each_pair's_order": {"agree": 1, "disagree": 0}}, "PBE0-D3(BJ) against ωB97M-V": {"on_each_member's_sign": {"agree": 1, "disagree": 0, "too_close_to_tell": 1}, "on_each_pair's_order": {"agree": 1, "disagree": 0}, "mean_difference": 0.125, "mean_absolute_difference_as_percent_of_the_mean_size": 131.6, "mean_absolute_difference_in_changes_between_members_as_percent_of_their_mean_size": 5.9}, "r²SCAN-D4 against ωB97M-V": {"on_each_member's_sign": {"agree": 1, "disagree": 0, "too_close_to_tell": 1}, "on_each_pair's_order": {"agree": 1, "disagree": 0}, "mean_difference": -0.05, "mean_absolute_difference_as_percent_of_the_mean_size": 52.6, "mean_absolute_difference_in_changes_between_members_as_percent_of_their_mean_size": 23.5}, "CCSD(T) against ωB97M-V": {"on_each_member's_sign": {"agree": 1, "disagree": 0, "too_close_to_tell": 1}, "on_each_pair's_order": {"agree": 1, "disagree": 0}, "mean_difference": -0.055, "mean_absolute_difference_as_percent_of_the_mean_size": 57.9, "mean_absolute_difference_in_changes_between_members_as_percent_of_their_mean_size": 29.4}}}, {"quantity": "standard potential against the hydrogen electrode, in V, with no outer waters", "methods_and_checks": ["Single points in def2-TZVPD and SMD water, with any CCSD(T) in a local approximation (DLPNO) and near its basis limit, on B3LYP-D4's structures and vibrations of the lowest forms that a learned potential proposed, at 25 °C. Each species' form was chosen by ωB97M-V, allowing for outer waters, and so needn't be its lowest without them, or in another method. Against 76 potentials that were measured, or follow from measured constants, ωB97M-V's values with no outer waters were 0.47 V off on average (83% of their mean size), with a mean error of +0.43. The other methods' average misses were: PBE0-D3(BJ) 0.36, r²SCAN-D4 0.27, LC-ωPBE-D3(BJ) 0.44, CCSD(T) 0.29 (on 12). Between like-charged cases that differ only in the ion or the ligand, the 104 changes were off by 29% of their measured mean size, and 99% of the 83 of 0.2 V or more had the right sign. Within one oxidation state, the 46 changes were off by 18% of their measured mean size, and 100% of the 35 of 0.2 V or more had the right sign. The check of ωB97M-V, whose marks were 0.3 V, 50% and 85%, was missed."], "members": [{"member": "chloride", "note": "[SnCl₃(OH)₃]²⁻ + 2 H⁺ + 2 e⁻ ⇌ [SnCl₃(OH)]²⁻ + 2 H₂O. Its record lists a doubt.", "ωB97M-V": 0.24, "PBE0-D3(BJ)": 0.31, "r²SCAN-D4": 0.15, "LC-ωPBE-D3(BJ)": 0.14, "CCSD(T)": 0.21}, {"member": "fluoride", "note": "[SnF₃(OH)₃]²⁻ + 2 H⁺ + 2 e⁻ ⇌ [SnF₃(OH)]²⁻ + 2 H₂O.", "ωB97M-V": -0.08, "PBE0-D3(BJ)": -0.01, "r²SCAN-D4": -0.17, "LC-ωPBE-D3(BJ)": -0.15, "CCSD(T)": -0.16}], "agreement": {"margin": 0.05, "all methods": {"on_each_member's_sign": {"agree": 1, "disagree": 0, "too_close_to_tell": 1}, "on_each_pair's_order": {"agree": 1, "disagree": 0}}, "PBE0-D3(BJ) against ωB97M-V": {"on_each_member's_sign": {"agree": 1, "disagree": 0, "too_close_to_tell": 1}, "on_each_pair's_order": {"agree": 1, "disagree": 0}, "mean_difference": 0.07, "mean_absolute_difference_as_percent_of_the_mean_size": 43.8, "mean_absolute_difference_in_changes_between_members_as_percent_of_their_mean_size": 0.0}, "r²SCAN-D4 against ωB97M-V": {"on_each_member's_sign": {"agree": 2, "disagree": 0}, "on_each_pair's_order": {"agree": 1, "disagree": 0}, "mean_difference": -0.09, "mean_absolute_difference_as_percent_of_the_mean_size": 56.2, "mean_absolute_difference_in_changes_between_members_as_percent_of_their_mean_size": 0.0}, "LC-ωPBE-D3(BJ) against ωB97M-V": {"on_each_member's_sign": {"agree": 2, "disagree": 0}, "on_each_pair's_order": {"agree": 1, "disagree": 0}, "mean_difference": -0.085, "mean_absolute_difference_as_percent_of_the_mean_size": 53.1, "mean_absolute_difference_in_changes_between_members_as_percent_of_their_mean_size": 9.4}, "CCSD(T) against ωB97M-V": {"on_each_member's_sign": {"agree": 2, "disagree": 0}, "on_each_pair's_order": {"agree": 1, "disagree": 0}, "mean_difference": -0.055, "mean_absolute_difference_as_percent_of_the_mean_size": 34.4, "mean_absolute_difference_in_changes_between_members_as_percent_of_their_mean_size": 15.6}}}]}